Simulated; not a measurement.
{"formula": "K3UPu2S6", "space_group": "C2/m", "property": "a calculation that gave no result", "of": {"calculation": "a fit to the energies of spin orders", "settings": {"transition": "Curie"}}, "method": {"name": "a fit to the energies of spin orders, for the crystal as relaxed in r²SCAN+rVV10", "program": "The DFT code for the ground state"}, "notes": ["The remaining notes are on the crystal's structure and ground state.", "A partly filled 5f shell has several states in r²SCAN, and a calculation can end in one that is up to 0.1 eV per atom above the lowest, with another gap and another ranking of the magnetic orders.", "The ground state's moments on uranium and plutonium are the spins alone, without the orbital moments that spin–orbit coupling brings. The real moments on uranium and plutonium, and their order, may be quite different, or they may vanish.", "r²SCAN puts the filled 5f levels of uranium and plutonium too high and the empty ones too low, so the real gap may be much wider than r²SCAN's.", "r²SCAN+rVV10 can choose the wrong magnetic order, or give one to a crystal that really has none."], "structure": {"cell": {"a": 7.168, "b": 12.39, "c": 7.64, "beta": 108.37}, "sites": [["K", "2a", 0, 0, 0], ["K", "4g", 0, 0.3329, 0], ["U", "2d", 0, 0.5, 0.5], ["Pu", "4h", 0, 0.1665, 0.5], ["S", "4i", 0.2375, 0, 0.7065], ["S", "8j", 0.2339, 0.3351, 0.7075]], "relaxed_in": "r²SCAN+rVV10", "starting_structure": "a calculated one from the Alexandria database"}, "ground_state": {"method": "r²SCAN+rVV10", "program": "dft", "energy_above_hull_meV_per_atom": 0, "magnetic_order": "ferromagnetic"}, "notes_on_the_results": {"notes": ["The calculation in r²SCAN+rVV10 gave no ordering temperature. The couplings were to be fitted to the energies of collinear orders. 15 runs were made, in cells of up to 24 atoms, of which 2 are left out, for moments that changed their sizes or directions. The k-meshes have 30 to 63 points. That leaves too few to fix the couplings, so there are no values. Spins that turn over or change size with their order don't follow a Heisenberg model."]}, "run_times": {"this_calculation": ["r²SCAN+rVV10 single point, 15 runs (spin-polarised): from 2.0 min (12 atoms, 63 k-points) to 40 min (24 atoms, 30 k-points) on 16 vCPUs (Intel Xeon), summing to 2.7 h.", "r²SCAN+rVV10 single point, with its SCF unconverged, 2 runs (24 atoms, 30 k-points, spin-polarised): 4.5 to 20 min each on 16 vCPUs.", "Together these used 50 vCPU-hours."]}}